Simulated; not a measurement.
{"formula": "Y7Co2S2", "space_group": "Imm2", "property": "magnetic moments under pressure", "method": {"name": "r²SCAN, from cells of slightly less and more volume with the shape and atoms relaxed, at 0 K", "program": "dft", "known_error": "In our tests of r²SCAN on three strongly magnetic metals, the net moment's fall with pressure was within 12% of the measured one in two of them, but three times too small in YFe₂, and in 29 crystals whose d ln m/d ln V was 1 or more, another meta-GGA found no magnetic order in half, and typically differed by a factor of two in the rest."}, "notes": ["The remaining notes are on the crystal's structure and ground state.", "r²SCAN can give a metal moments that are too large, or that the real one lacks, and can choose the wrong order."], "values": {"log_moment_slope_with_log_volume": 1.58, "hydrostatic_bulk_modulus_GPa": 56.8}, "structure": {"cell": {"a": 3.733, "b": 15.201, "c": 9.265}, "sites": [["Y", "2a", 0, 0, 0], ["Y", "4d", 0, 0.1186, 0.3888], ["Y", "4d", 0, 0.3118, 0.5966], ["Y", "4d", 0, 0.3707, 0.2375], ["Co", "4d", 0, 0.2415, 0.8859], ["S", "2a", 0, 0, 0.6333], ["S", "2b", 0, 0.5, 0.7385]], "relaxed_in": "r²SCAN", "starting_structure": "a guess, made by putting other elements into a known structure and scaling its cell"}, "ground_state": {"method": "r²SCAN", "program": "dft", "energy_above_hull_meV_per_atom": 68, "magnetic_order": "antiferromagnetic"}, "notes_on_the_results": {"notes": ["With 2% less and more volume (steps of 0.02 in ln V), and the shape and atoms relaxed, in the same magnetic order, the pressure changes by +1.19 and −1.08 GPa, which is a bulk modulus of 56.8 GPa. Each 1% of volume changes a by 0.20%, b by 0.33% and c by 0.47%.", "The integral of the spin density's size, which is 0.52 μB per atom, changes by −3.17% when squeezed and by +3.17% when stretched, so d ln m/d ln V is 1.58."]}, "run_times": {"this_property": ["r²SCAN relaxation in a fixed cell, 8 runs (22 atoms, 168 k-points, spin-polarised): from 95 s (2 steps) to 5.5 min (3 steps) on 16 vCPUs, summing to 25 min."]}}